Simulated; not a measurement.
{"material": "TiPt₈ on Si(110)", "family": "metallic compounds on silicon and germanium", "design": {"semiconductor": "Si", "face": "(110)", "contact": "TiPt8"}, "name": "TiPt₈ on Si(110)", "semiconductor": "Si", "semiconductor_face": "(110)", "contact": "TiPt8", "contact_structure": "relaxed from COD 1522696", "contact_space_group": "I4/mmm", "spin": "none, so any magnetic order is left out", "terminating_element": null, "segregated_element": null, "method": "Periodic cells of alternating semiconductor and contact, each with two interfaces and its own orientation of the contact, which takes the strain. The learned potential PET-MAD chose each cell's endings and arrangement. Our DFT code then relaxed all but the semiconductor's middle in r²SCAN (PAW, 480 eV). A barrier joins r²SCAN's Fermi level to the bulk's HSE06 band edges through the electrostatic potential in that middle, with spin–orbit coupling in the valence edge. It and the interface energy are means of the cell's two interfaces. The interface energy is against the bulk semiconductor and the strained contact, whose strain energy is the learned potential's, at the chemical potentials given, and against the pure element for any added atoms. A relaxation has settled once its forces are under 0.12 eV/Å and the next step promises under 0.03 eV, or once they are under 0.35 eV/Å and two steps have gained under 0.03 eV.", "check_against_measurements": {"summary": "This method failed its comparison with measurements on such contacts. Against published barriers of 12 compound contacts on Si and Ge, half of them sputtered nitrides and most with one reading, it was 0.30 eV off (root mean square). The difference between two contacts was 0.36 eV off, which is worse than the 0.26 eV of predicting none, and had the right sign in only 7 of 18 pairs that differ by 0.2 eV or more. Three of the nitrides, including the worst miss, had an amorphous layer at the interface, which the calculation lacks, but it fails without them too. SiGe and interface energies are unchecked. So these values are this method's, and aren't known to be a real contact's.", "properties": {}}, "notes": ["every interface is clean and at 0 K; the search lets the outer 3 to 4 Å of each crystal mix, which for a reactive metal can take up most or all of the contact, as that may be only 11 Å thick", "the search is short and can miss the lowest arrangement, and the barriers have no image lowering or band bending", "the k-mesh is shifted to leave out the zone's centre, so states at a band's very edge aren't sampled; a negative barrier means that the Fermi level lies in the band, and its size is rough", "VASP supplied the band edges' small steps from the k-mesh to the true extrema, and the spin–orbit shift"], "caution": "Some of these results are doubtful; see the notes after them.", "electron_barrier_eV": 0.62, "hole_barrier_eV": 0.5, "hse06_band_gap_eV": 1.12, "interface_energy_J_per_m2": -1.49, "values_are": "means over the cells", "cells_without_a_result": 0, "barrier_standard_error_eV": 0.14, "barrier_standard_error_is": "from the 0.14 eV by which such a contact's cells usually scatter", "chemical_potentials_against_the_elements_eV": {"Si": 0.0, "Ti": -2.2, "Pt": -0.28}, "cells": [{"contact_face": "(211)", "contact_strains_percent": [3.0, 0.6], "area_angstrom2": 104.6, "formula": "Pt84Si131Ti10", "electron_barrier_eV": 0.62, "hole_barrier_eV": 0.5, "interface_energy_J_per_m2": -1.49, "depth_of_the_deepest_atom_whose_bonding_differs_from_the_bulks_angstrom": 3.9, "k_mesh": [4, 2, 1], "largest_force_eV_per_angstrom": 0.07, "relaxation_settled": true, "thickest_mixed_layer_angstrom": 6.3, "contact_atoms": 94, "contact_atoms_over_3.6_angstrom_from_the_semiconductors": 25, "structure_from_the_learned_potential": {"lattice_angstrom": [[-7.693, 5.44, 0.0], [-3.846, -10.879, 0.0], [1.313, -5.953, 37.858]], "species": ["Si", "Si", "Pt", "Pt", "Pt", "Si", "Si", "Si", "Pt", "Pt", "Si", "Si", "Pt", "Pt", "Si", "Pt", "Ti", "Pt", "Si", "Pt", "Pt", "Si", "Si", "Ti", "Pt", "Pt", "Pt", "Pt", "Si", "Si", "Si", "Si", "Si", "Si", "Pt", "Si", "Si", "Pt", "Si", "Pt", "Pt", "Pt", "Si", "Si", "Si", "Si", "Si", "Si", "Si", "Si", "Si", "Si", "Si", "Si", "Si", "Si", "Si", "Si", "Si", "Si", "Si", "Si", "Si", "Si", "Si", "Si", "Si", "Si", "Si", "Si", "Si", "Si", "Si", "Si", "Si", "Si", "Si", "Si", "Si", "Si", "Si", "Si", "Si", "Si", "Si", "Si", "Si", "Si", "Si", "Si", "Si", "Si", "Si", "Si", "Si", "Si", "Si", "Si", "Si", "Si", "Si", "Si", "Si", "Si", "Si", "Si", "Si", "Si", "Si", "Si", "Si", "Si", "Si", "Si", "Si", "Si", "Si", "Si", "Si", "Si", "Si", "Si", "Si", "Si", "Si", "Si", "Si", "Si", "Si", "Si", "Si", "Si", "Si", "Si", "Si", "Si", "Si", "Si", "Pt", "Si", "Si", "Pt", "Si", "Pt", "Si", "Pt", "Pt", "Pt", "Si", "Pt", "Pt", "Si", "Si", "Pt", "Pt", "Si", "Pt", "Si", "Si", "Si", "Pt", "Pt", "Pt", "Si", "Si", "Si", "Pt", "Pt", "Ti", "Ti", "Si", "Pt", "Pt", "Pt", "Pt", "Pt", "Pt", "Pt", "Pt", "Pt", "Pt", "Pt", "Pt", "Pt", "Pt", "Ti", "Ti", "Pt", "Pt", "Pt", "Pt", "Pt", "Pt", "Pt", "Pt", "Pt", "Pt", "Pt", "Pt", "Pt", "Pt", "Pt", "Pt", "Ti", "Ti", "Pt", "Pt", "Pt", "Pt", "Pt", "Pt", "Pt", "Pt", "Pt", "Pt", "Pt", "Pt", "Pt", "Pt", "Pt", "Pt", "Ti", "Ti", "Pt", "Pt"], "cartesian_positions_angstrom": [[-2.77, 0.031, -15.122], [-7.631, -7.436, -15.008], [-9.384, 0.38, -14.732], [-8.688, -2.309, -14.581], [-8.08, -5.075, -14.411], [-5.746, -5.321, -14.088], [-7.66, 2.14, -14.194], [-7.921, 4.688, -14.128], [-2.141, -2.436, -13.747], [-3.264, 1.699, -13.47], [-4.415, -0.562, -13.234], [-10.74, -3.216, -13.271], [-4.943, -3.001, -12.996], [-9.034, -7.13, -12.786], [-7.976, -0.496, -13.131], [-4.863, -7.145, -12.787], [-3.198, -4.961, -12.764], [-6.183, 0.959, -12.802], [-7.241, -3.34, -12.957], [-2.484, -0.62, -11.668], [-3.505, -10.769, -11.999], [-7.197, -7.391, -11.332], [-1.885, -2.906, -11.268], [-8.628, -4.944, -11.488], [-9.032, -2.134, -11.668], [-7.242, 2.906, -11.195], [-6.028, -5.149, -11.329], [-5.218, -1.028, -10.981], [-5.373, -9.341, -11.802], [-3.321, -6.475, -10.753], [-4.773, -3.279, -10.429], [-5.76, 1.249, -10.252], [-7.457, -1.035, -10.231], [-10.64, -3.531, -10.3], [-2.825, -4.397, -9.66], [-3.508, 0.026, -9.621], [-10.771, -6.184, -9.712], [-3.886, 2.378, -9.12], [-6.693, -4.497, -9.118], [-5.054, -7.911, -9.915], [-9.099, -4.624, -8.893], [-7.778, 0.991, -9.034], [-3.681, -6.515, -8.053], [-7.531, -6.35, -7.84], [-1.952, -2.984, -7.815], [-5.801, -2.664, -7.772], [-3.739, -1.409, -7.723], [-5.957, 2.283, -7.821], [-7.713, 3.896, -7.684], [-7.663, -1.143, -7.726], [-9.543, -2.571, -7.686], [-5.774, -7.95, -7.633], [-5.789, -4.028, -5.8], [-5.726, 1.293, -5.722], [-1.955, -4.098, -5.746], [-5.732, -9.497, -5.811], [-9.638, -4.024, -5.807], [-3.79, -0.035, -5.788], [-7.726, -5.385, -5.724], [0.022, -0.02, -5.818], [-3.888, -5.451, -5.85], [-7.697, 0.034, -5.698], [-3.846, -1.36, -3.846], [-7.693, -6.8, -3.846], [-7.693, 4.08, -3.846], [-3.846, -6.8, -3.846], [-7.693, -1.36, -3.846], [-5.77, -8.159, -3.846], [-5.77, -2.72, -3.846], [-9.616, -2.72, -3.846], [-1.923, -2.72, -3.846], [-5.77, 2.72, -3.846], [-5.77, -9.519, -1.923], [-5.77, -4.08, -1.923], [-9.616, -4.08, -1.923], [-1.923, -4.08, -1.923], [-5.77, 1.36, -1.923], [-3.846, -5.44, -1.923], [-3.846, 0.0, -1.923], [-7.693, 0.0, -1.923], [0.0, 0.0, -1.923], [-7.693, -5.44, -1.923], [-3.846, -6.8, 0.0], [-3.846, -1.36, 0.0], [-7.693, -1.36, 0.0], [-7.693, 4.08, 0.0], [-7.693, -6.8, 0.0], [-1.923, -2.72, 0.0], [-5.77, -8.159, 0.0], [-5.77, 2.72, 0.0], [-9.616, -2.72, 0.0], [-5.77, -2.72, 0.0], [-1.923, -4.08, 1.923], [-5.77, -9.519, 1.923], [-5.77, 1.36, 1.923], [-9.616, -4.08, 1.923], [-5.77, -4.08, 1.923], [0.0, 0.0, 1.923], [-3.846, -5.44, 1.923], [-7.693, -5.44, 1.923], [-7.693, 0.0, 1.923], [-3.846, 0.0, 1.923], [-7.693, 4.08, 3.846], [-3.846, -6.8, 3.846], [-7.693, -6.8, 3.846], [-7.693, -1.36, 3.846], [-3.846, -1.36, 3.846], [-9.616, -2.72, 3.846], [-1.923, -2.72, 3.846], [-5.77, -2.72, 3.846], [-5.77, 2.72, 3.846], [-5.77, -8.159, 3.846], [-9.637, -4.107, 5.75], [-1.928, -4.017, 5.853], [-5.772, -4.101, 5.711], [-5.761, 1.341, 5.745], [-5.765, -9.555, 5.77], [-7.712, 0.058, 5.723], [-0.024, -0.068, 5.856], [-3.839, -0.032, 5.815], [-7.692, -5.429, 5.718], [-3.832, -5.391, 5.747], [-5.753, 2.755, 7.6], [-5.784, -2.734, 7.586], [-9.616, -2.64, 7.58], [-7.667, -6.815, 7.598], [-7.667, -1.308, 7.598], [-3.884, -6.787, 7.607], [-5.737, -8.193, 7.677], [-3.837, -1.42, 7.76], [-7.681, 4.098, 7.918], [-1.897, -2.85, 8.006], [-7.931, -5.42, 9.437], [-9.724, -3.916, 9.518], [-6.222, -3.821, 9.604], [-5.603, 1.715, 9.662], [-7.239, -0.232, 9.652], [-5.291, -9.334, 9.719], [-2.479, -0.968, 9.818], [-3.733, -6.112, 9.838], [-4.792, -0.539, 9.901], [-7.513, 5.289, 9.975], [-2.24, -4.289, 10.027], [-8.283, -7.189, 10.97], [-3.421, 1.444, 11.005], [-3.609, -8.181, 11.066], [-6.407, -1.981, 11.113], [-4.804, -4.521, 11.343], [-8.584, -2.945, 11.458], [-6.851, 2.654, 11.517], [-8.312, 0.388, 11.58], [-1.078, -1.271, 11.779], [-6.854, -5.628, 11.915], [-2.563, -3.068, 12.168], [-4.138, -0.477, 12.281], [-9.979, -6.195, 12.565], [-6.022, -7.912, 12.613], [-4.065, -6.43, 12.664], [-5.879, 0.969, 12.96], [-4.843, -2.698, 12.991], [-4.252, -10.263, 13.02], [-9.497, -1.648, 13.165], [-8.483, -4.474, 13.28], [-2.184, -4.693, 13.876], [-7.595, -7.979, 14.298], [-2.478, -0.17, 14.057], [-7.609, 0.17, 14.266], [-6.805, -2.504, 14.231], [-8.054, 3.071, 14.286], [-6.111, -5.157, 14.445], [-4.984, -8.568, 14.694], [-9.927, -6.221, 14.978], [-4.804, -0.672, 15.072], [-3.73, -6.144, 15.056], [-5.679, 1.979, 15.101], [-4.184, -3.394, 15.112], [-10.464, -3.506, 15.152], [-1.624, -4.107, 16.105], [-7.353, -6.784, 16.211], [-2.144, -1.436, 15.978], [-7.953, -4.195, 16.035], [-2.897, 1.262, 15.996], [-8.696, -1.539, 16.125], [-7.413, 3.176, 16.909], [-5.459, -4.984, 16.969], [-4.157, -10.514, 17.023], [-6.129, -2.326, 16.967], [-6.757, 0.306, 17.007], [-4.857, -7.816, 16.984], [-9.406, -5.912, 17.845], [-3.575, -3.186, 17.853], [-10.05, -3.233, 17.856], [-4.269, -0.508, 17.824], [-2.932, -5.968, 17.846], [-4.877, 2.207, 17.923], [-1.64, -1.34, 18.729], [-7.399, -4.064, 18.704], [-2.233, 1.352, 18.739], [-7.968, -1.355, 18.749], [-6.736, -6.834, 18.871], [-8.651, 1.345, 18.809], [-11.294, -4.906, 19.612], [-5.479, -2.181, 19.597], [-4.188, -7.723, 19.684], [-6.115, 0.487, 19.635], [-6.772, 3.137, 19.746], [-4.767, -5.038, 19.665], [-9.331, -3.111, 20.498], [-3.621, -0.32, 20.532], [-2.338, -5.839, 20.53], [-4.282, 2.351, 20.645], [-2.942, -3.126, 20.59], [-8.761, -5.851, 20.551], [-5.431, -9.357, 21.453], [-7.385, -1.268, 21.451], [-5.889, -6.705, 21.526], [-8.054, 1.496, 21.644], [-6.651, -4.043, 21.327], [-0.929, -1.256, 21.507], [-3.328, -7.49, 22.501], [-5.522, 0.63, 22.486], [-4.195, -4.931, 22.246], [-6.174, 3.336, 22.317], [-10.548, -4.791, 22.453], [-4.848, -2.236, 22.437]]}, "structure_relaxed_in_r2scan": {"lattice_angstrom": [[-7.693, 5.44, 0.0], [-3.846, -10.879, 0.0], [1.285, -5.94, 37.86]], "species": ["Si", "Si", "Pt", "Pt", "Pt", "Si", "Si", "Si", "Pt", "Pt", "Si", "Si", "Pt", "Pt", "Si", "Pt", "Ti", "Pt", "Si", "Pt", "Pt", "Si", "Si", "Ti", "Pt", "Pt", "Pt", "Pt", "Si", "Si", "Si", "Si", "Si", "Si", "Pt", "Si", "Si", "Pt", "Si", "Pt", "Pt", "Pt", "Si", "Si", "Si", "Si", "Si", "Si", "Si", "Si", "Si", "Si", "Si", "Si", "Si", "Si", "Si", "Si", "Si", "Si", "Si", "Si", "Si", "Si", "Si", "Si", "Si", "Si", "Si", "Si", "Si", "Si", "Si", "Si", "Si", "Si", "Si", "Si", "Si", "Si", "Si", "Si", "Si", "Si", "Si", "Si", "Si", "Si", "Si", "Si", "Si", "Si", "Si", "Si", "Si", "Si", "Si", "Si", "Si", "Si", "Si", "Si", "Si", "Si", "Si", "Si", "Si", "Si", "Si", "Si", "Si", "Si", "Si", "Si", "Si", "Si", "Si", "Si", "Si", "Si", "Si", "Si", "Si", "Si", "Si", "Si", "Si", "Si", "Si", "Si", "Si", "Si", "Si", "Si", "Si", "Si", "Si", "Si", "Pt", "Si", "Si", "Pt", "Si", "Pt", "Si", "Pt", "Pt", "Pt", "Si", "Pt", "Pt", "Si", "Si", "Pt", "Pt", "Si", "Pt", "Si", "Si", "Si", "Pt", "Pt", "Pt", "Si", "Si", "Si", "Pt", "Pt", "Ti", "Ti", "Si", "Pt", "Pt", "Pt", "Pt", "Pt", "Pt", "Pt", "Pt", "Pt", "Pt", "Pt", "Pt", "Pt", "Pt", "Ti", "Ti", "Pt", "Pt", "Pt", "Pt", "Pt", "Pt", "Pt", "Pt", "Pt", "Pt", "Pt", "Pt", "Pt", "Pt", "Pt", "Pt", "Ti", "Ti", "Pt", "Pt", "Pt", "Pt", "Pt", "Pt", "Pt", "Pt", "Pt", "Pt", "Pt", "Pt", "Pt", "Pt", "Pt", "Pt", "Ti", "Ti", "Pt", "Pt"], "cartesian_positions_angstrom": [[-2.766, 0.107, -15.149], [-7.705, -7.47, -14.957], [-9.418, 0.353, -14.726], [-8.658, -2.356, -14.59], [-8.01, -5.067, -14.441], [-5.694, -5.375, -14.093], [-7.603, 2.104, -14.177], [-7.899, 4.662, -14.119], [-2.068, -2.537, -13.572], [-3.284, 1.686, -13.43], [-4.393, -0.586, -13.237], [-10.757, -3.207, -13.309], [-4.886, -3.027, -12.995], [-9.05, -7.07, -12.788], [-7.973, -0.525, -13.178], [-4.878, -7.17, -12.752], [-3.181, -5.025, -12.73], [-6.17, 0.897, -12.786], [-7.221, -3.373, -12.922], [-2.507, -0.637, -11.619], [-3.48, -10.735, -12.009], [-7.168, -7.434, -11.401], [-1.857, -2.912, -11.154], [-8.562, -4.99, -11.38], [-9.014, -2.125, -11.67], [-7.231, 2.909, -11.194], [-6.026, -5.136, -11.324], [-5.205, -1.048, -10.958], [-5.381, -9.373, -11.796], [-3.333, -6.528, -10.706], [-4.711, -3.304, -10.495], [-5.727, 1.288, -10.283], [-7.435, -1.054, -10.248], [-10.568, -3.537, -10.269], [-2.837, -4.445, -9.633], [-3.527, 0.044, -9.586], [-10.716, -6.16, -9.732], [-3.904, 2.446, -9.146], [-6.607, -4.483, -9.08], [-5.037, -8.022, -9.887], [-9.042, -4.627, -8.846], [-7.769, 0.986, -9.095], [-3.641, -6.555, -7.978], [-7.391, -6.34, -7.857], [-2.022, -2.95, -7.82], [-5.849, -2.636, -7.719], [-3.805, -1.387, -7.697], [-5.973, 2.28, -7.858], [-7.744, 3.895, -7.729], [-7.672, -1.106, -7.712], [-9.493, -2.584, -7.654], [-5.7, -7.983, -7.607], [-5.797, -4.031, -5.784], [-5.743, 1.318, -5.737], [-1.962, -4.068, -5.755], [-5.744, -9.518, -5.796], [-9.649, -4.057, -5.791], [-3.823, -0.025, -5.774], [-7.722, -5.4, -5.737], [0.003, -0.048, -5.827], [-3.874, -5.432, -5.823], [-7.71, 0.056, -5.684], [-3.846, -1.36, -3.846], [-7.693, -6.8, -3.846], [-7.693, 4.08, -3.846], [-3.846, -6.8, -3.846], [-7.693, -1.36, -3.846], [-5.77, -8.159, -3.846], [-5.77, -2.72, -3.846], [-9.616, -2.72, -3.846], [-1.923, -2.72, -3.846], [-5.77, 2.72, -3.846], [-5.77, -9.519, -1.923], [-5.77, -4.08, -1.923], [-9.616, -4.08, -1.923], [-1.923, -4.08, -1.923], [-5.77, 1.36, -1.923], [-3.846, -5.44, -1.923], [-3.846, 0.0, -1.923], [-7.693, 0.0, -1.923], [0.0, 0.0, -1.923], [-7.693, -5.44, -1.923], [-3.846, -6.8, 0.0], [-3.846, -1.36, 0.0], [-7.693, -1.36, 0.0], [-7.693, 4.08, 0.0], [-7.693, -6.8, 0.0], [-1.923, -2.72, 0.0], [-5.77, -8.159, 0.0], [-5.77, 2.72, 0.0], [-9.616, -2.72, 0.0], [-5.77, -2.72, 0.0], [-1.923, -4.08, 1.923], [-5.77, -9.519, 1.923], [-5.77, 1.36, 1.923], [-9.616, -4.08, 1.923], [-5.77, -4.08, 1.923], [0.0, 0.0, 1.923], [-3.846, -5.44, 1.923], [-7.693, -5.44, 1.923], [-7.693, 0.0, 1.923], [-3.846, 0.0, 1.923], [-7.693, 4.08, 3.846], [-3.846, -6.8, 3.846], [-7.693, -6.8, 3.846], [-7.693, -1.36, 3.846], [-3.846, -1.36, 3.846], [-9.616, -2.72, 3.846], [-1.923, -2.72, 3.846], [-5.77, -2.72, 3.846], [-5.77, 2.72, 3.846], [-5.77, -8.159, 3.846], [-9.638, -4.092, 5.764], [-1.928, -4.011, 5.85], [-5.771, -4.087, 5.717], [-5.761, 1.336, 5.738], [-5.773, -9.554, 5.762], [-7.716, 0.058, 5.721], [-0.025, -0.058, 5.854], [-3.841, -0.039, 5.818], [-7.691, -5.417, 5.719], [-3.835, -5.384, 5.735], [-5.76, 2.76, 7.583], [-5.787, -2.73, 7.609], [-9.631, -2.609, 7.593], [-7.673, -6.808, 7.588], [-7.668, -1.292, 7.609], [-3.905, -6.761, 7.602], [-5.74, -8.195, 7.666], [-3.84, -1.414, 7.774], [-7.691, 4.093, 7.894], [-1.886, -2.854, 8.002], [-7.978, -5.416, 9.436], [-9.745, -3.843, 9.544], [-6.236, -3.83, 9.622], [-5.6, 1.749, 9.651], [-7.187, -0.192, 9.65], [-5.285, -9.359, 9.695], [-2.445, -0.999, 9.801], [-3.756, -6.055, 9.829], [-4.735, -0.512, 9.941], [-7.472, 5.272, 9.969], [-2.209, -4.3, 10.012], [-8.309, -7.179, 10.971], [-3.425, 1.484, 11.008], [-3.679, -8.145, 11.061], [-6.41, -1.966, 11.131], [-4.88, -4.519, 11.409], [-8.59, -2.879, 11.458], [-6.853, 2.666, 11.535], [-8.289, 0.355, 11.577], [-1.069, -1.297, 11.791], [-6.932, -5.591, 11.943], [-2.545, -3.08, 12.138], [-4.136, -0.465, 12.32], [-10.04, -6.174, 12.612], [-6.099, -7.858, 12.67], [-4.122, -6.425, 12.692], [-5.937, 0.955, 12.953], [-4.804, -2.706, 13.003], [-4.291, -10.214, 12.934], [-9.58, -1.672, 13.178], [-8.51, -4.416, 13.279], [-2.164, -4.671, 13.867], [-7.696, -7.852, 14.368], [-2.425, -0.186, 14.048], [-7.626, 0.082, 14.274], [-6.749, -2.512, 14.269], [-8.014, 3.014, 14.286], [-6.073, -5.139, 14.438], [-4.965, -8.575, 14.675], [-9.792, -6.323, 14.959], [-4.737, -0.697, 15.082], [-3.715, -6.156, 15.071], [-5.679, 1.868, 15.105], [-4.119, -3.399, 15.121], [-10.461, -3.611, 15.169], [-1.596, -4.096, 16.105], [-7.258, -6.776, 16.296], [-2.116, -1.407, 15.997], [-7.908, -4.197, 16.045], [-2.884, 1.293, 15.948], [-8.714, -1.575, 16.124], [-7.395, 3.176, 16.908], [-5.399, -4.974, 16.98], [-4.133, -10.543, 17.068], [-6.102, -2.349, 17.0], [-6.744, 0.272, 17.019], [-4.82, -7.844, 16.988], [-9.392, -5.927, 17.835], [-3.552, -3.191, 17.876], [-10.038, -3.26, 17.859], [-4.26, -0.519, 17.827], [-2.911, -5.978, 17.834], [-4.87, 2.191, 17.918], [-1.63, -1.365, 18.745], [-7.389, -4.11, 18.718], [-2.231, 1.328, 18.72], [-7.965, -1.387, 18.75], [-6.707, -6.847, 18.907], [-8.638, 1.324, 18.778], [-11.306, -4.931, 19.623], [-5.497, -2.202, 19.597], [-4.175, -7.736, 19.704], [-6.115, 0.469, 19.63], [-6.776, 3.123, 19.731], [-4.759, -5.044, 19.683], [-9.329, -3.135, 20.485], [-3.618, -0.352, 20.535], [-2.328, -5.852, 20.508], [-4.293, 2.331, 20.63], [-2.923, -3.144, 20.609], [-8.769, -5.868, 20.554], [-5.469, -9.371, 21.43], [-7.42, -1.306, 21.482], [-5.871, -6.728, 21.546], [-7.964, 1.445, 21.568], [-6.68, -4.087, 21.355], [-0.966, -1.336, 21.546], [-3.254, -7.491, 22.505], [-5.478, 0.617, 22.484], [-4.194, -4.947, 22.259], [-6.16, 3.344, 22.27], [-10.618, -4.788, 22.401], [-4.896, -2.247, 22.405]]}}], "notes_on_the_results": {"notes": ["the chemical potentials given are in the middle of the range that the two crystals allow; the search could add or remove atoms at those, as if from a reservoir, and the interface energy includes what that gained; had the two crystals been their only source, with pure elements left over, the same cells would give about −1.4 J/m², or less if those elements reacted in turn", "in its cell the two crystals have mixed, so the interface isn't abrupt: the barrier there is that of the mixed layer found, and not of the contact's own crystal and face, and the interface energy includes the heat of that reaction, as far as this thin cell and short search let it go"]}, "run_times": ["structure search with the learned potential PET-MAD (225 atoms): 1,134 s on 16 vCPUs (AMD EPYC).", "r²SCAN relaxation in our DFT code (225 atoms): 430 s on 16 vCPUs (AMD EPYC).", "r²SCAN single point in our DFT code (225 atoms): 290 s on 60 vCPUs (AMD EPYC)."]}